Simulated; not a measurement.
{"formula": "Y2Rh2Ag", "space_group": "P4/mbm", "property": "electric field gradients and quadrupole couplings", "method": {"name": "r²SCAN", "program": "dft", "known_error": "In our tests on 74 crystals, 83 quadrupole couplings of various elements lay typically 10% from the measured ones, and within 25% four times in five, though small ones can be far off."}, "notes": ["The gradients are for atoms at rest. Vzz is the tensor's principal value of largest size."], "caution": "Some of these results are doubtful; see the notes after them.", "values": {"sites": {"Y": {"Vzz_1e21_V_per_m2": -6.97, "asymmetry": 0.65}, "Rh": {"Vzz_1e21_V_per_m2": 9.25, "asymmetry": 0.39}, "Ag": {"Vzz_1e21_V_per_m2": 13.8, "asymmetry": 0.0, "Vzz_axis": "along c"}}}, "structure": {"cell": {"a": 7.364, "c": 3.744}, "sites": [["Y", "4g", 0.1694, 0.6694, 0], ["Rh", "4h", 0.3665, 0.8665, 0.5], ["Ag", "2b", 0, 0, 0.5]], "relaxed_in": "r²SCAN", "starting_structure": "a calculated one from the Alexandria database"}, "ground_state": {"method": "r²SCAN", "program": "dft", "energy_above_hull_meV_per_atom": 42, "magnetic_order": "none"}, "notes_on_the_results": {"notes": ["By Löwdin's projections, Ag's d orbitals hold 9.78 electrons, and dxy + dx²−y² − (dxz + dyz)/2 − dz² is −0.03, with z along the axis of Vzz. These counts move charge from anions to cations, so they compare only between sites with like neighbours, and to about 0.03 electron. A positive imbalance makes Vzz more positive, but uneven p orbitals, which aren't counted, often outweigh it.", "At Y and Rh, a coarser mesh of k-points may change the gradient by up to a quarter, or by 0.04 × 10²¹ V/m² where it is small."]}, "run_times": {"this_property": ["r²SCAN single point with electric field gradients (10 atoms, 1,944 k-points): 20 s on 16 vCPUs (AMD EPYC).", "r²SCAN single point with electric field gradients (10 atoms, 900 k-points): 31 s on 4 vCPUs (AMD EPYC).", "r²SCAN single point (10 atoms, 448 k-points): 29 s on 4 vCPUs (AMD EPYC).", "Together these used 9.3 vCPU-minutes."]}}